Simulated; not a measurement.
{"formula": "Ti2VO4", "space_group": "Fdd2", "property": "piezoelectric response", "method": {"name": "r²SCAN+U (U = 1.4 eV on Ti and 1 eV on V), from the Berry phases and stresses of strained cells, the Born charges and the vibrations at Γ, at 0 K, with those charges from Berry phases, and with the electronic permittivity in HSE06, in its magnetic order", "program": "dft", "known_error": "In our tests of r²SCAN on three crystals like wurtzite, d₃₃ was 2 to 20% from the measured one, and a soft crystal's coefficients, or those whose electrons' and atoms' parts largely cancel, can be much further off; none of those tests was on a magnet."}, "notes": ["Perturbation theory here doesn't take r²SCAN with spin, so the electronic permittivity, on which k² and g rest in part, is HSE06's. In our tests HSE06's electronic permittivity was 5% below the measured one in MnO, and 7 to 25% below PBEsol+U's in four oxides.", "The coefficients are the independent ones of one domain, in Voigt's notation, with x along a and y in the plane of a and b. e is for a held strain, and d for a free crystal. Both change sign in the inverted crystal.", "The remaining notes are on the crystal's structure and ground state.", "In our tests on oxides, the gap in r²SCAN with a U missed measured ones by 0.5 eV on average, and was about as often too wide as too narrow.", "r²SCAN+U can choose the wrong magnetic order, or give one to a crystal that really has none."], "caution": "Some of these results are doubtful; see the notes after them.", "structure": {"cell": {"a": 9.823, "b": 9.999, "c": 6.056}, "sites": [["Ti", "16b", 0.027, 0.2547, 0], ["V", "8a", 0, 0, 0.2346], ["O", "16b", 0.1025, 0.3315, 0.2665], ["O", "16b", 0.1226, 0.3312, 0.7272]], "relaxed_in": "r²SCAN+U (U = 1.4 eV on Ti and 1 eV on V)", "starting_structure": "a calculated one from the Alexandria database"}, "values": {"largest_longitudinal_e_C_per_m2": 0.48, "largest_longitudinal_d_pC_per_N": 1.1, "largest_shear_d_pC_per_N": 1.0, "size_of_hydrostatic_d_pC_per_N": 1.5, "largest_longitudinal_g_mV_m_per_N": 7.3, "largest_thickness_coupling_k2_percent": 0.4, "largest_shear_thickness_coupling_k2_percent": 0.1, "largest_clamped_film_e31f_C_per_m2": 0.07, "largest_harvesting_figure_GPa": 0.03, "e_C_per_m2": {"e15": 0.1, "e24": 0.05, "e31": 0.24, "e32": 0.17, "e33": 0.48}, "d_pC_per_N": {"d15": 1.0, "d24": 0.6, "d31": 0.2, "d32": 0.1, "d33": 1.1}, "elastic_constants_GPa": {"C11": 279, "C12": 131, "C13": 142, "C22": 215, "C23": 104, "C33": 385, "C44": 79.9, "C55": 96.4, "C66": 98.9}}, "ground_state": {"method": "r²SCAN+U", "program": "dft", "energy_above_hull_meV_per_atom": 49, "magnetic_order": "ferrimagnetic"}, "notes_on_the_results": {"notes": ["The longitudinal e is largest in size along c, at +0.48 C/m². Of that, −0.15 comes from the electrons with the atoms held, and +0.63 from the atoms' shifts, to which the vibration at 293 cm⁻¹ (42% O, 41% Ti and 17% V, by kinetic energy) gives +0.47.", "A plate's most nearly longitudinal thickness vibration has a coupling k² of up to 0.4%, with the plate's normal along c. Along it, the static permittivity with the cell held is 17.4, and the stiffness against stretching is 385 GPa. A shear thickness vibration's k² is up to 0.1%, with the normal along a. Its motion is along (x, y, z) = (0.00, 0.00, 1.00), with an e of 0.10 C/m² in size and a stiffness at zero field of 96.4 GPa. The static permittivity along that normal is 16.6.", "In a film that its substrate holds in the plane, the transverse coefficient e₃₁,f, which is the charge on its faces for a stretch in the plane, is up to 0.07 C/m² in size, with the film's normal along (x, y, z) = (0.00, 0.81, 0.58). With that normal, e₃₁,f is +0.07 C/m² for a stretch along (x, y, z) = (0.00, −0.58, 0.81), against +0.05 for one across that. Of the +0.07, −0.08 comes from the electrons with the atoms held, and +0.15 from the atoms' shifts, to which the vibration at 422 cm⁻¹ (78% O and 17% Ti, by kinetic energy) gives +0.43. The harvesting figure e₃₁,f²/ε is under 0.1 GPa.", "In size, the largest longitudinal d is 1.1 pC/N, along c. The largest voltage coefficient g of a plate with electrodes on its faces, which is d over the free crystal's permittivity, both along its normal, is 7.3 mV m/N, along c. The largest shear coefficient of any cut is 1.0 pC/N in size, with the field along a, and the shear in a plane that contains the field. The hydrostatic coefficient, which is the polarisation that an equal pressure on all sides gives, is 1.5 pC/N in size. For a field along the polar axis, in whichever sense gives the larger result, the least of the three principal strain coefficients is 0.1 pC/N. That is no further from zero than its error of 0.8 pC/N, so its sign isn't settled.", "For comparison, the crystal was relaxed again and calculated wholly in PBEsol, with a U of 4 eV on Ti and 2.4 eV on V. Its volume there is 0.5% larger. Its gap on the k-mesh is then 0.85 eV. That gives a largest longitudinal e of 0.25 C/m² and d of 0.6 pC/N. That relaxation, and any run in PBEsol with phonons or Berry phases, count in this record's times, but not in its values.", "The remaining notes are on the crystal's structure and ground state.", "The lowest calculated mixture of competing phases rests on the fitted energy of V, with which that metal's compounds are usually off by 0.1 eV for each of its atoms, and seldom by over 0.3. Alloys and other metal-rich compounds of V are left out in r²SCAN+U, and one of them might lower the mixture."]}, "run_times": {"this_property": ["r²SCAN+U finite-difference Γ-point phonons with their ground state (14 atoms, 256 k-points, spin-polarised): 11 min on 16 vCPUs (AMD EPYC).", "r²SCAN+U single point with Berry-phase polarisation, 29 runs (14 atoms, spin-polarised): from 21 s (7×7×7 k-mesh) to 72 s (8×8×8 k-mesh) on 16 vCPUs (AMD EPYC), summing to 24 min.", "HSE06 single point (14 atoms, 45 k-points, spin-polarised): 3.1 min on 16 vCPUs (AMD EPYC).", "HSE06 DFPT permittivity and Born charges with their ground state (14 atoms, 45 k-points, further k-points of its own for the field's response, spin-polarised): 5.5 min on 16 vCPUs (AMD EPYC).", "PBEsol+U single point, 4 runs (14 atoms, spin-polarised): from 7 s (4×4×4 k-mesh) to 12 s (32 k-points, light settings) on 4 vCPUs, summing to 38 s.", "PBEsol+U single point (14 atoms, 256 k-points, spin-polarised): 10 s on 16 vCPUs (AMD EPYC).", "PBEsol+U search for the lowest filling of the orbitals, 2 runs (14 atoms, 3×3×3 k-mesh, spin-polarised, light settings): 8 to 28 s each on 4 vCPUs.", "PBEsol+U relaxation (14 atoms, 5×5×5 k-mesh, spin-polarised, 6 steps): 44 s on 4 vCPUs (Intel Xeon).", "PBEsol+U single point with band energies, 2 runs (14 atoms, 256 k-points, spin-polarised): 45 s (bands at 22 k-points) and 58 s (bands at 136 k-points) on 4 vCPUs (Intel Xeon).", "PBEsol+U single point with band energies (14 atoms, 256 k-points, bands at 15 k-points, spin-polarised): 27 s on 16 vCPUs (Intel Xeon).", "PBEsol+U DFPT Γ-point phonons, permittivity and Born charges with their ground state (14 atoms, 96 k-points, 384-point k-mesh for the field's response in a reduced basis, spin-polarised): 5.9 min on 16 vCPUs (AMD EPYC).", "PBEsol+U single point with Berry-phase polarisation, 7 runs (14 atoms, 6×6×6 k-mesh, spin-polarised): 34 to 57 s each on 4 vCPUs (AMD EPYC), summing to 6.0 min.", "Together these used 14 vCPU-hours."]}}